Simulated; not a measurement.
{"formula": "AgH3C5O3S", "space_group": "P-1", "property": "band gap under pressure", "method": {"name": "r²SCAN, from cells of slightly less and more volume with the shape and atoms relaxed, at 0 K", "program": "dft", "known_error": "In our tests of r²SCAN on nine mostly stiff crystals without moments, the gap's dE/d ln V was on average 1.0 eV from the measured one and its dE/dP 7 meV per GPa, though a soft crystal's error per GPa can be many times that."}, "notes": ["The remaining notes are on the crystal's structure and ground state.", "r²SCAN puts Cu's and Ag's filled d levels too high, so such a compound's gap is typically 0.6 to 1.1 eV too narrow, and can close."], "caution": "Some of these results are doubtful; see the notes after them.", "structure": {"cell": {"a": 5.16, "b": 7.613, "c": 7.702, "alpha": 94.37, "beta": 106.73, "gamma": 94}, "sites": [["Ag", "2i", 0.205, 0.2636, 0.4026], ["H", "2i", 0.3083, 0.4316, 0.9767], ["H", "2i", 0.4026, 0.7066, 0.763], ["H", "2i", 0.4575, -0.0069, 0.2986], ["C", "2i", 0.0156, 0.2096, 0.8893], ["C", "2i", 0.0781, 0.9619, 0.0782], ["C", "2i", 0.2453, 0.3016, 1.0053], ["C", "2i", 0.3219, 0.0576, 0.1932], ["C", "2i", 0.4027, 0.2258, 0.1576], ["O", "2i", -0.0045, 0.5224, 0.3002], ["O", "2i", 0.1302, 0.8173, 0.4638], ["O", "2i", 0.432, 0.6797, 0.3145], ["S", "2i", 0.1493, 0.6937, 0.3122]], "relaxed_in": "r²SCAN", "starting_structure": "a measured one from the Crystallography Open Database"}, "values": {"gap_slope_with_pressure_meV_per_GPa": 14.9, "gap_slope_with_log_volume_eV": -0.23, "least_direct_gap_slope_with_log_volume_eV": 0.33, "hydrostatic_bulk_modulus_GPa": 15.4}, "ground_state": {"method": "r²SCAN", "program": "dft", "energy_above_hull_meV_per_atom": 251, "band_gap_eV": 2.8, "magnetic_order": "none"}, "notes_on_the_results": {"notes": ["With 2% less and more volume (steps of 0.02 in ln V), and the shape and atoms relaxed, the pressure changes by +0.34 and −0.28 GPa, which is a bulk modulus of 15.4 GPa. Each 1% of volume changes a by 0.51%, b by 0.35% and c by 0.28%, and the angles too.", "The r²SCAN gap changes by +8 meV when squeezed and by −1 meV when stretched, so dE/d ln V is −0.23 eV and dE/dP is 14.9 meV per GPa. The two sides differ, so that slope is rough.", "The least direct gap changes by −4 meV when squeezed and by +9 meV when stretched, so its dE/d ln V is 0.33 eV and its dE/dP is −21.4 meV per GPa. The two sides differ, so that slope is rough.", "A slope of under 1 eV in the volume is within the method's error, so even its sign is unsure."]}, "run_times": {"this_property": ["r²SCAN relaxation in a fixed cell, 11 runs (26 atoms, 144 k-points): from 17 s (2 steps) to 60 s (7 steps) on 16 vCPUs (AMD EPYC), summing to 7.2 min.", "r²SCAN single point with band energies, 3 runs (26 atoms, 40 k-points): from 12 s (bands at 68 k-points) to 13 s (bands at 84 k-points) on 16 vCPUs (AMD EPYC), summing to 37 s.", "Together these used 2.1 vCPU-hours."]}}